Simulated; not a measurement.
{"formula": "C8H16N2S4", "space_group": "P2_1/c", "property": "orbital make-up of the electronic states", "method": {"name": "r²SCAN+rVV10, with Löwdin's projections of the states", "program": "our DFT code", "known_error": "In our tests on 61 crystals, our DFT code and VASP agreed within 0.05 eV on a centre and 1 point on a share nine times in ten, but another choice of orbitals often changes a share by 10 to 60% of itself, and typically moves a centre by 0.1 eV, or by 0.3 for an early metal's d and 0.7 for a metal's p."}, "notes": ["Our DFT code projects the states on free atoms' orbitals, made orthogonal by Löwdin's method, and our own script averages over energy, so counts and shares are approximate.", "A shell's centre is the mean energy of the middle 80% of its filled states, over all its element's atoms, and its marks are the means around their 10% and 90% points. Its count includes its share of the bonds, so a formally empty shell has one too.", "What a shell has below the lowest energy that is counted, as in the 2s bands of N, O and F, is left out, so its count can be short.", "Energies are from the valence-band top, and states are counted down to −12 eV. A shell may have gaps between its marks, so its centre is a mean and needn't be a level. Weight in a distant band can pull a mark far out, and the centre too.", "The shares of the highest filled and the lowest empty state are means over any states that are degenerate with them. Those within 0.3 eV can differ, since a flatter band nearby can outweigh that state.", "The rest of the states lies in shells that aren't named, such as most elements' outer s, or in no orbital, as between the atoms.", "The remaining notes are on the crystal's structure and ground state.", "In a crystal of molecules, the gap in r²SCAN+rVV10 was typically 35 to 45% narrower than by G₀W₀ in our tests."], "structure": {"cell": {"a": 5.98, "b": 7.512, "c": 13.239, "beta": 92.22}, "sites": [["C", "4e", 0.0063, 0.2177, 0.1672], ["C", "4e", 0.2681, 0.138, 0.3036], ["C", "4e", 0.3462, 0.0337, 0.1344], ["C", "4e", 0.4352, 0.5638, 0.0323], ["H", "4e", 0.0366, 0.6663, 0.4079], ["H", "4e", 0.0346, 0.1385, 0.6629], ["H", "4e", 0.1305, 0.6936, 0.2826], ["H", "4e", 0.2737, 0.0522, 0.0585], ["H", "4e", 0.2549, 0.5472, 0.0191], ["H", "4e", 0.3534, 0.6084, 0.652], ["H", "4e", 0.4825, 0.7017, 0.0183], ["H", "4e", 0.5161, 0.0876, 0.1373], ["N", "4e", 0.2073, 0.1267, 0.2056], ["S", "4e", 0.124, 0.2511, 0.3881], ["S", "4e", 0.4803, 0.5207, 0.1656]], "relaxed_in": "r²SCAN+rVV10", "starting_structure": "a measured one from the Crystallography Open Database"}, "values": {"filled_shells": {"C 2p": {"electrons_per_atom": 2.9, "centre_eV": -5.49, "lower_mark_eV": -8.3, "upper_mark_eV": -3.3}, "H 1s": {"electrons_per_atom": 0.7, "centre_eV": -5.55, "lower_mark_eV": -9.2, "upper_mark_eV": -3.0}, "N 2p": {"electrons_per_atom": 2.9, "centre_eV": -5.12, "lower_mark_eV": -8.5, "upper_mark_eV": -0.5}, "S 3p": {"electrons_per_atom": 4.1, "centre_eV": -2.02, "lower_mark_eV": -6.2, "upper_mark_eV": -0.1}}, "shares_within_0.3_eV_of_the_valence_band_top_percent": {"S 3p": 92, "C 2p": 3, "N 2p": 2, "H 1s": 1, "the rest": 2}, "shares_within_0.3_eV_of_the_conduction_band_bottom_percent": {"C 2p": 43, "S 3p": 25, "N 2p": 16, "H 1s": 7, "the rest": 10}, "shares_of_the_highest_filled_state_percent": {"S 3p": 93, "C 2p": 3, "N 2p": 1, "H 1s": 1, "the rest": 2}, "shares_of_the_lowest_empty_state_percent": {"C 2p": 41, "S 3p": 24, "N 2p": 16, "H 1s": 7, "the rest": 12}}, "ground_state": {"method": "r²SCAN+rVV10", "program": "our DFT code", "energy_above_hull_meV_per_atom": 140, "magnetic_order": "none"}, "notes_on_the_results": {"notes": ["The remaining notes are on the crystal's structure and ground state.", "Its volume ends 7% smaller than in the measured structure from which it began. The calculation leaves out thermal and zero-point expansion."]}, "run_times": {"this_property": ["Our DFT code, r²SCAN+rVV10 single point with density of states (60 atoms, 60 k-points, 400-point k-mesh for the density of states): 87 s on 16 vCPUs (AMD EPYC)."]}}